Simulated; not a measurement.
{"formula": "Y5Ge2B8", "space_group": "P4/mbm", "property": "optical response and colour of a metal", "method": {"name": "r²SCAN", "program": "dft", "known_error": "In our tests on 21 metals, its reflectance near 633 nm missed the measured one by 4 percentage points in the median, but by 19 to 28 in copper, TiN and AuAl₂, and in an earlier test by 38 in VN."}, "notes": ["The spectrum is that of independent particles, without local fields or spin–orbit coupling. The free electrons' damping isn't calculated, but taken as 0.1 eV. The transitions between bands are smeared by 0.1 eV, and their lifetimes, which would smooth peaks and dips, are left out.", "A reflectance is a flat surface's at normal incidence, and the colour is that of its mirror reflection in daylight. They and ε are means over polarisations. The film is free-standing and has that mean ε, and the sunlight is AM1.5G. The sphere is far smaller than the wavelength, and a value for a range is a mean over photon energy.", "The lowest plasmon is taken as the first energy at which ε₁ rises through zero with an ε₂ under 2, or under 5 if that zero is sharp. The strongest peak of energy loss can lie far higher. Over 8 eV ε₁ often grazes zero, so the plasmon can be many eV wide, and another zero could have counted. Its energy hasn't been tested against measurement."], "structure": {"cell": {"a": 7.255, "c": 8.159}, "sites": [["Y", "2a", 0, 0, 0], ["Y", "8k", 0.1808, 0.6808, 0.2787], ["Ge", "4g", 0.3807, 0.8807, 0], ["B", "4e", 0, 0, 0.3394], ["B", "4h", 0.4086, 0.9086, 0.5], ["B", "8j", 0.0395, 0.1715, 0.5]], "relaxed_in": "r²SCAN", "starting_structure": "a guess, made by putting other elements into another crystal's structure, and relaxing or resizing it with learned potentials"}, "values": {"unscreened_plasma_energy_of_free_electrons_eV": 2.7, "least_unscreened_plasma_energy_over_polarisations_eV": 2.43, "polarisation_of_plasmon_and_onset": "across c", "lowest_plasmon_eV": 17.27, "interband_onset_eV": null, "reflectance_percent": {"450 nm": 39, "550 nm": 42, "633 nm": 43, "650 nm": 43}, "permittivity_at_633_nm": {"ε1": 5.6, "ε2": 13}, "interband_ε2": {"0.5 eV": 36, "0.75 eV": 28, "1 eV": 21, "1.25 eV": 18, "1.5 eV": 17, "2 eV": 14, "3 eV": 11, "5 eV": 8.9}, "colour_CIELAB": {"L*": 71, "a*": -1, "b*": 4, "C*": 4}, "sunlight_absorbed_by_an_opaque_piece_percent": 53, "daylight_through_a_10_nm_film_percent": 32, "width_of_hyperbolic_range_eV": 0.0, "absorption_of_a_small_sphere_in_water_um2_per_um3": {"400 to 700 nm": 16, "700 to 1350 nm": 6.8}, "mean_interband_ε2_from_800_to_2500_nm": 23}, "ground_state": {"method": "r²SCAN", "program": "dft", "energy_above_hull_meV_per_atom": 0, "magnetic_order": "none"}, "notes_on_the_results": {"notes": ["The free electrons' plasma energy is 2.70 eV (2.8 across c and 2.4 along c). The plasmon is given for light polarised across c, where the crystal conducts best. That polarisation's ε₁ first rises through zero at 0.82 eV, but with an ε₂ of 25 that is too damped to count as a plasmon. The lowest zero that is sharp, or has little loss, is the plasmon at 17.27 eV.", "For light polarised across c, the ε₂ of the transitions between bands is already over 1 at 0.3 eV, the lowest energy that is looked at, so no onset is given. A clear window, in which it stays under 1 just above the plasmon, is looked for only where the plasmon lies under 5 eV.", "The absorption of a small sphere of it in water has no strong, clear peak between 0.5 and 5 eV, but rises to 43 μm² per μm³ by 5 eV. The sphere's plasmon needs ε₁ near −3.5 and a small ε₂.", "From 0.38 eV to 0.71 eV, ε₁ is negative for one polarisation and positive for another, and that is the widest of several such stretches. But to count as hyperbolic it has to be larger in size than ε₂ in both, and no such range is 0.05 eV wide. Within that stretch it comes nearest at 0.48 eV, where ε is −12 + 39i across c and 8.3 + 49i along c."]}, "run_times": {"this_property": ["r²SCAN single point with independent-particle optics (30 atoms, 150 k-points, 75-point k-mesh for the optics, 290 bands, k·p interpolation between the k-points): 41 s on 16 vCPUs (AMD EPYC)."]}}